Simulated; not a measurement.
{"formula": "Cs2CuI3", "space_group": "C2/c", "property": "relaxed structure and formation energy", "method": {"name": "r²SCAN+rVV10", "program": "our DFT code"}, "notes": ["A learned potential took the relaxation's first steps, and DFT finished it. No distortion of lower symmetry was looked for, except any that an order of spins or orbitals brings, so the crystal may be unstable against one.", "The values with spin–orbit coupling rest on a further run, with no atom moved. All the others leave it out. In our tests on six compounds, our DFT code and VASP differed by 0.01 eV per atom on average in the coupling's effect on the formation energy.", "The hull is built from a list of measured and predicted phases of these elements, in the same method. Most of those were relaxed by a learned potential and then loosely by DFT, which in a few left the potential's cell as it was.", "In our tests the cohesive energies of 22 transition metals missed by 0.4 eV per atom on average, and a compound carries its elements' errors in proportion.", "A label such as I1 counts that element's sites, in the structure's order.", "The formation energy is relative to bcc Cs, fcc Cu and solid I₂.", "r²SCAN binds monovalent Cu in halides too weakly against divalent Cu and the metal, by 0.3 to 0.5 eV for each Cu atom in our tests against measurement. So it makes the real CuCl, CuBr and CuI unstable, and halides with less Cu too stable.", "r²SCAN+rVV10 puts Cu's and Ag's filled d levels too high, so such a compound's gap is typically 1 to 2 eV too narrow, and can close."], "values": {"formation_energy_eV_per_atom": -1.243, "energy_above_hull_meV_per_atom": 26, "cohesive_energy_eV_per_atom": 2.92, "band_gap_eV": 2.98, "gap_is_direct": true, "least_direct_gap_eV": 2.98, "density_g_per_cm3": 4.56, "volume_Å3_per_atom": 43.1, "magnetic_order": "none", "formation_energy_with_spin_orbit_eV_per_atom": -1.23, "band_gap_with_spin_orbit_eV": 2.89, "least_direct_gap_with_spin_orbit_eV": 2.89, "dimensions_of_bonding": 3, "is_polar": false, "nearest_neighbours_Å": {"Cu–I": 2.52, "Cs–I": 3.77}, "neighbours": {"Cs": "8 I at 3.77 to 4.13 Å and 1 Cu at 4.04 Å", "Cu": "3 I (2 at 2.52 and 1 at 2.54 Å) [CuI₃ trigonal plane]", "I1": "1 Cu at 2.54 Å and 6 Cs (2 at 3.84, 2 at 3.99 and 2 at 4.13 Å)", "I2": "1 Cu at 2.52 Å and 5 Cs at 3.77 to 4.02 Å"}, "lowest_mixture_of_other_formulas": [{"formula": "Cs3Cu2I5", "space_group": "Pnma", "share_of_atoms": 0.833, "formation_energy_eV_per_atom": -1.163, "structure_is_from": "the Materials Project"}, {"formula": "CsI", "space_group": "Pm-3m", "share_of_atoms": 0.167, "formation_energy_eV_per_atom": -1.802, "structure_is_from": "the Materials Project"}], "energy_above_that_mixture_meV_per_atom": 26}, "structure": {"cell": {"a": 12.018, "b": 9.214, "c": 10.219, "beta": 113.93}, "sites": [["Cs", "8f", 0.1531, 0.2053, 0.1559], ["Cu", "4e", 0, 0.5836, 0.25], ["I", "4e", 0, 0.8588, 0.25], ["I", "8f", 0.1523, 0.4418, 0.4564]], "relaxed_in": "r²SCAN+rVV10", "before_relaxation": {"source": "a calculated one from the Alexandria database", "space_group": "C2/c", "cell": {"a": 12.867, "b": 9.312, "c": 10.697, "beta": 115.62}, "sites": [["Cs", "8f", 0.154, 0.2084, 0.1546], ["Cu", "4e", 0, 0.5934, 0.25], ["I", "4e", 0, 0.8672, 0.25], ["I", "8f", 0.151, 0.4479, 0.4465]]}}, "notes_on_the_results": {"notes": ["Another structure of this formula, one built by analogy with a form of Cs₂AgI₃, in space group Pnma, lies 5 meV per atom above the crystal, which counts as a tie, and its volume is about 2% smaller.", "The relaxed crystal is itself among the listed phases, one from Alexandria.", "No moments survive from a start with parallel spins.", "The band gap is direct, at Γ."], "on_the_method": {"known_error": "On compounds with a large volume per atom in our tests, it missed measured formation enthalpies by 0.06 eV per atom and volumes by 1.7% on average. Its competing phases and elements may have used any of our builds. Put on one zero, their energies agreed within 0.13 meV per atom in nine of ten, but about one magnetic run in fifty ended in another state."}}, "run_times": {"relaxation_and_ground_state": ["The learned potential PET-MAD, first guess at the structure, which DFT may not use (12 atoms): 10 s on 4 vCPUs (AMD EPYC).", "Our DFT code, r²SCAN+rVV10 single point, 2 runs (12 atoms): 20 s (16 k-points) and 36 s (18 k-points, spin-polarised) on 4 vCPUs (Intel Xeon).", "Our DFT code, r²SCAN+rVV10 relaxation, 2 runs (12 atoms): 18 s (18 k-points, 7 steps) and 27 s (75 k-points, 2 steps) on 16 vCPUs (Intel Xeon).", "Our DFT code, r²SCAN+rVV10 single point with band energies, 2 runs (12 atoms, 18 k-points): 12 s (bands at 23 k-points) and 27 s (bands at 42 k-points) on 16 vCPUs (Intel Xeon).", "Our DFT code, r²SCAN+rVV10 single point with band energies (12 atoms, 18 k-points, bands at 17 k-points): 35 s on 4 vCPUs (Intel Xeon).", "Our DFT code, r²SCAN+rVV10+SOC single point with band energies (12 atoms, 16 k-points, bands at 10 k-points): 19 s on 16 vCPUs (Intel Xeon).", "Together these used 34 vCPU-minutes."]}}